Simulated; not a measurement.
{"material": "amorphous Hf₅₀Zr₃₁Si₁₉ oxide", "nominal_atomic_percent": {"Hf": 16.67, "O": 66.67, "Si": 6.33, "Zr": 10.33}, "how_its_cells_were_made": "The learned potential PET-MAD-S 1.6 cooled 6 melts of about 100 atoms (starting temperature 4000 to 4400 K) at 88 to 97 K/ps, with its pressure corrected to DFT's, to 45% of their starting temperature, and then to 300 K in a few ps. VASP, in r²SCAN+rVV10 without spin, then relaxed each glass's atoms and volume at 0 K. Springs kept the hot anions from pairing. So fast a quench leaves more disorder than a real glass has, and the composition may really crystallise or unmix.", "cell": "Number 4 of 6. One cell's values scatter about the glass's.", "atoms_in_the_cell": {"Hf": 17, "O": 66, "Si": 6, "Zr": 10}, "structure": {"method": "A learned potential's quench, last relaxed in r²SCAN+rVV10 by our DFT code.", "cubic_cell_side_angstrom": 10.818, "positions_angstrom": {"Hf": [[3.88, 5.03, 1.68], [5.0, 7.69, 10.25], [5.05, 9.87, 5.39], [6.01, 0.5, 8.83], [0.45, 0.56, 6.5], [2.99, 9.37, 8.31], [8.1, 1.32, 5.67], [3.52, 1.44, 6.71], [3.42, 7.9, 2.83], [6.44, 6.93, 4.09], [4.97, 6.75, 7.09], [9.63, 1.85, 8.99], [8.13, 9.02, 6.33], [9.49, 7.91, 3.0], [8.3, 8.19, 9.25], [9.74, 0.46, 2.12], [9.76, 5.13, 0.28]], "O": [[8.44, 6.3, 10.06], [1.45, 8.44, 7.08], [3.79, 8.48, 6.34], [4.65, 3.73, 2.9], [9.13, 2.1, 1.26], [2.7, 9.86, 2.6], [2.15, 0.22, 7.56], [2.73, 0.93, 0.21], [5.55, 5.6, 5.42], [10.54, 0.02, 8.43], [5.93, 2.2, 4.66], [8.65, 9.62, 1.76], [6.74, 1.96, 7.2], [2.14, 4.53, 4.07], [0.9, 1.03, 2.43], [8.96, 1.33, 3.74], [8.27, 8.08, 4.57], [4.39, 2.03, 8.58], [4.61, 5.74, 10.75], [4.02, 3.36, 6.14], [8.15, 4.39, 1.34], [6.87, 8.56, 10.79], [6.15, 3.76, 10.09], [4.92, 6.4, 2.73], [4.39, 1.19, 2.51], [9.66, 1.97, 7.02], [2.46, 4.32, 8.33], [2.11, 7.78, 4.4], [1.62, 2.26, 6.23], [10.73, 0.58, 10.81], [7.91, 1.13, 9.65], [6.37, 7.01, 8.71], [2.34, 6.28, 2.03], [0.04, 9.5, 2.88], [0.31, 5.45, 9.65], [7.84, 4.91, 7.04], [1.22, 10.69, 4.83], [9.43, 10.51, 5.94], [4.64, 9.81, 9.71], [0.59, 2.88, 9.39], [1.65, 9.47, 9.78], [10.23, 4.01, 4.08], [0.27, 4.6, 7.05], [9.86, 8.97, 10.15], [4.72, 10.59, 7.34], [8.97, 7.65, 7.47], [3.0, 3.61, 0.35], [7.93, 5.46, 4.0], [6.91, 10.53, 5.44], [10.17, 6.53, 1.71], [3.84, 0.5, 5.04], [4.07, 8.49, 1.0], [3.8, 7.47, 8.69], [6.28, 7.96, 6.09], [5.7, 1.14, 10.78], [5.32, 4.81, 7.92], [8.77, 3.66, 9.68], [10.43, 6.56, 4.35], [2.9, 6.19, 6.37], [6.77, 2.37, 2.3], [8.06, 3.34, 5.18], [7.35, 9.74, 8.2], [5.0, 8.52, 3.91], [7.43, 7.59, 2.3], [6.07, 10.06, 1.98], [0.34, 4.02, 1.44]], "Si": [[1.37, 10.45, 3.26], [2.34, 7.7, 5.98], [0.85, 4.38, 8.61], [0.17, 10.06, 9.82], [7.15, 9.01, 1.52], [5.34, 2.3, 3.14]], "Zr": [[7.26, 5.06, 8.93], [7.29, 2.49, 0.31], [0.7, 5.35, 3.01], [2.21, 4.23, 5.99], [1.41, 2.19, 0.58], [6.11, 3.72, 6.1], [4.31, 10.69, 1.01], [9.3, 5.13, 5.53], [4.14, 3.8, 9.44], [8.52, 3.4, 3.06]]}}, "density": {"method": "The volume that VASP's r²SCAN+rVV10 gave after the learned potential's quench.", "known_error": "It was 4% from the measured density (root mean square) in 45 oxide glasses and dense films.", "g_per_cm3": 6.78}, "thermal_conductivity": {"method": "Calculated by the harmonic theory of Allen and Feldman, in r²SCAN+rVV10 without spin, by our plane-wave PAW DFT code. That relaxed the cell's atoms again at its volume, to 0.003 eV/Å, and found its force constants by perturbation theory, at 500 eV and Γ. They were interpolated to 4×4×4 wavevectors, with the long-ranged forces of the Born charges. A mode's diffusivity sums its couplings to the others by the heat flux, and we gave that sum's delta function a Gaussian's standard deviation of 1.2 meV, which is four spacings of the lower half of the modes. The modes have Bose–Einstein statistics, and the structure is frozen at every temperature. Anharmonicity, the long free paths of sound waves, any electrons' heat and a film's interfaces are left out.", "known_error": "It usually reads low, and it failed its check on films. For about 55 bulk oxide glasses at room temperature, it gave a median 0.8 of the measured value, and 0.65 to 1.1 for eight in ten. About a quarter of those were measured as diffusivities, which we multiplied by our own heat capacities. For 19 oxide and nitride films the median was 0.8 too, but that range was 0.5 to 1.6, and it predicted the changes between one laboratory's films no better than assuming none. In–Zn and In–Ga–Zn oxides read 0.45 to 0.75, and no oxide of Hf or Zr could be checked. Other temperatures are nearly unchecked, and the cold values can be much lower still, as Si₃N₄'s was at 100 K.", "at_300_k_w_per_m_k": 0.773, "along_x_y_and_z_at_300_k_w_per_m_k": [0.761, 0.76, 0.798], "by_temperature_w_per_m_k": {"100 K": 0.372, "150 K": 0.521, "200 K": 0.633, "250 K": 0.714, "300 K": 0.773, "400 K": 0.848, "500 K": 0.89, "600 K": 0.916}}, "dielectric_response": {"method": "Perturbation theory in r²SCAN+rVV10 by our DFT code, on a shifted 2×2×2 mesh, with the ions' part from the harmonic modes at Γ. One soft mode can dominate that part in a cell.", "known_error": "These weren't themselves checked against measurements. In 356 oxide cells both constants were a median 2% above those of a method in VASP, whose static constant erred by about 25% against measured oxides. That one was 1.6 to 1.8 times too high for five of nine films with much La or Zr, and only 0.4 to 0.6 of the four highest measured constants, those of Nb₂O₅, SrTa₂O₆, LaLuO₃ and a bismuth borate.", "electronic_dielectric_constant": 3.96, "static_dielectric_constant": 16.2, "mean_born_charges_e": {"Hf": 4.9, "O": -2.36, "Si": 3.59, "Zr": 5.07}}, "run_times": ["r²SCAN+rVV10 relaxation, perturbation theory with a field and Allen–Feldman sums in our DFT code (99 atoms): 794 s on 16 vCPUs (AMD EPYC)."]}